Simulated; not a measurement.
{"formula": "Sr2Pd4SnSb3", "space_group": "P-4m2", "property": "plasma frequency and Fermi velocity", "method": {"name": "r²SCAN", "program": "The DFT code and BoltzTraP2 26.3.1", "known_error": "In our tests on 28 metals, its plasma frequencies missed the measured ones by 13% in the median and were mostly too high, most of all in the magnets Fe and FeSn, at 1.7 and 2.6 times the measured."}, "notes": ["BoltzTraP2 interpolated the bands from 594 irreducible k-points. The sums over the Fermi surface are at 300 K, without spin–orbit coupling. The plasma frequency is Drude's, unscreened. All electrons are taken to have one mean free path λ, which isn't calculated. Correlations that make electrons heavier are left out."], "structure": {"cell": {"a": 4.622, "c": 10.905}, "sites": [["Sr", "2g", 0, 0.5, 0.2408], ["Pd", "1a", 0, 0, 0], ["Pd", "1b", 0.5, 0.5, 0], ["Pd", "2g", 0, 0.5, 0.6304], ["Sn", "1c", 0.5, 0.5, 0.5], ["Sb", "1d", 0, 0, 0.5], ["Sb", "2g", 0, 0.5, 0.8731]], "relaxed_in": "r²SCAN", "starting_structure": "a calculated one from the Alexandria database"}, "values": {"plasma_frequency_eV": 4.55, "rms_fermi_velocity_1e5_m_per_s": 6.22, "resistivity_times_mean_free_path_1e-16_ohm_m2": 15.3, "lowest_plasma_frequency_eV": 3.48, "highest_plasma_frequency_eV": 5.01, "resistivity_times_mean_free_path_along_best_axis_1e-16_ohm_m2": 13.0, "resistivity_times_mean_free_path_along_worst_axis_1e-16_ohm_m2": 23.7}, "ground_state": {"method": "r²SCAN", "program": "dft", "energy_above_hull_meV_per_atom": 0, "magnetic_order": "none"}, "notes_on_the_results": {"notes": ["The plasma frequency is 5.01 eV in the ab plane and 3.48 along c, with a root mean square of 4.55. On their own k-mesh, these sums have 0.48 states per eV and atom at the Fermi level.", "The resistivity times λ is 13.0 × 10⁻¹⁶ Ω m² in the ab plane and 23.7 along c, with a harmonic mean of 15.3."]}, "run_times": {"this_property": ["r²SCAN single point with band energies (10 atoms, 196 k-points, bands at 40 k-points): 26 s on 4 vCPUs (AMD EPYC).", "r²SCAN single point with band energies, 6 runs (10 atoms, 196 k-points): from 15 s (bands at 98 k-points) to 44 s (bands at 320 k-points) on 16 vCPUs (AMD EPYC), summing to 3.4 min.", "BoltzTraP2, band interpolation and Boltzmann transport, 4 runs (10 atoms, 6 bands): from 4 s (40 irreducible k-points) to 9 s (594 irreducible k-points) on 4 vCPUs (AMD EPYC), summing to 24 s.", "Together these used 58 vCPU-minutes."]}}